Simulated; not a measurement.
{"formula": "Pd2InGa2", "space_group": "P-3m1", "property": "electric field gradients and quadrupole couplings", "method": {"name": "r²SCAN", "program": "our DFT code", "known_error": "In our tests on 74 crystals, 83 quadrupole couplings of various elements lay typically 10% from the measured ones, and within 25% four times in five, though small ones can be far off."}, "notes": ["The gradients are for atoms at rest. Vzz is the tensor's principal value of largest size. A coupling is the size of eQVzz/h, for the isotope's tabulated quadrupole moment Q (Stone, IAEA, INDC(NDS)-0833, 2021).", "Spin–orbit coupling is left out, which can move the gradients at and beside In. In our tests it moved some heavy elements' by next to nothing, and Bi's in Bi₂Se₃ by over half.", "The gradient at Pd is what is left of large parts that cancel. In our repeats of gradients over 0.3 × 10²¹ V/m² that passed our other checks, our DFT code's and VASP's sizes differed by over a quarter at 3 of 36 sites of Pd and 12 of 55 of Pt."], "caution": "Some of these results are doubtful; see the notes after them.", "values": {"sites": {"Pd": {"Vzz_1e21_V_per_m2": -3.04, "asymmetry": 0.0, "isotope": "105Pd", "quadrupole_coupling_size_MHz": 48.5, "highest_NQR_line_MHz": 14.5}, "In": {"Vzz_1e21_V_per_m2": 23.7, "asymmetry": 0.0, "isotope": "115In", "quadrupole_coupling_size_MHz": 442, "highest_NQR_line_MHz": 73.7}, "Ga": {"Vzz_1e21_V_per_m2": -10.3, "asymmetry": 0.0, "Vzz_axis": "along c (towards a neighbouring Pd)", "isotope": "69Ga", "quadrupole_coupling_size_MHz": 42.8, "highest_NQR_line_MHz": 21.4}}}, "structure": {"cell": {"a": 4.48, "c": 5.113}, "sites": [["Pd", "2d", "1/3", "2/3", 0.1549], ["In", "1a", 0, 0, 0], ["Ga", "2d", "1/3", "2/3", 0.642]], "relaxed_in": "r²SCAN", "starting_structure": "a calculated one from the Alexandria database"}, "ground_state": {"method": "r²SCAN", "program": "our DFT code", "energy_above_hull_meV_per_atom": 54, "magnetic_order": "none"}, "notes_on_the_results": {"notes": ["By Löwdin's projections, Ga's p orbital along the axis of Vzz holds 0.83 electrons, and the two across it 0.62 each on average. These counts move charge from anions to cations, so they compare only between sites with like neighbours, and to about 0.03 electron. In our tests such counts followed large changes of a gradient, but not always those of about 10%.", "At Pd and In, a coarser mesh of k-points may change the gradient by up to a quarter, or by 0.04 × 10²¹ V/m² where it is small."]}, "run_times": {"this_property": ["Our DFT code, r²SCAN single point with electric field gradients (5 atoms, 4,860 k-points): 13 s on 16 vCPUs (AMD EPYC).", "Our DFT code, r²SCAN single point with electric field gradients (5 atoms, 2,250 k-points): 19 s on 4 vCPUs (AMD EPYC).", "Our DFT code, r²SCAN single point (5 atoms, 1,152 k-points): 15 s on 4 vCPUs (AMD EPYC).", "Together these used 5.7 vCPU-minutes."]}}